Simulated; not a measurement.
{"formula": "YBi2RuO8", "space_group": "Cmmm", "property": "Mössbauer parameters", "of": {"nucleus": "99Ru"}, "method": {"name": "r²SCAN", "program": "dft", "known_error": "In our tests its isomer shifts missed 11 measured ones by 0.06 mm/s on average, of a range of 1.9."}, "notes": ["The parameters are for atoms at rest. Velocities are for the γ ray of 89.4 keV. The coupling is eQVzz, for the excited level's tabulated quadrupole moment Q of +231 mb (Stone, IAEA, INDC(NDS)-0833, 2021).", "The hyperfine field rests on the calculated magnetic order, leaves out its orbital and dipolar parts, which can be as large, and isn't given as a value. In our tests on two oxides, with parallel spins, it was 0.9 and 2.9 times the measured one.", "The isomer shift is against Ru metal, from the density at the nucleus by a straight line that is fitted to the measured shifts of 11 sites. Four of those are complex ions, which we calculated in salts of our own choice. We haven't compared this nucleus's calculated couplings with measured ones.", "Spin–orbit coupling is left out, which can move the gradients at and beside Bi. In our tests it moved some heavy elements' by next to nothing, and Bi's in Bi₂Se₃ by over half.", "The gradients are those of the magnetic state, whose order, uneven filling of the orbitals or slight distortion can give a site a gradient or an asymmetry that the structure's symmetry forbids.", "The gradient at Ru depends on how its open d shell is filled, which spin–orbit coupling, left out here, can change. In our tests on four salts of Fe with nearly degenerate d orbitals, the splittings were mostly 1.6 to 3 times too large.", "Where the asymmetry is near 1, the signs and Vzz's axis say little.", "The remaining notes are on the crystal's structure and ground state.", "Without a U, r²SCAN can turn an insulating oxide or halide with moments into a metal.", "The magnetic orders were compared without spin–orbit coupling, which is strong on Ru, and can change which is lowest.", "r²SCAN can give a metal moments that are too large, or that the real one lacks, and can choose the wrong order."], "structure": {"cell": {"a": 6.97, "b": 7.039, "c": 6.762}, "sites": [["Y", "2a", 0, 0, 0], ["Bi", "4l", 0, 0.5, 0.2575], ["Ru", "2d", 0, 0, 0.5], ["O", "4i", 0, 0.316, 0], ["O", "4j", 0, 0.2779, 0.5], ["O", "8o", 0.1843, 0, 0.2785]], "relaxed_in": "r²SCAN", "starting_structure": "a calculated one from the Alexandria database"}, "values": {"sites": {"Ru": {"isomer_shift_mm_per_s": -0.06, "quadrupole_coupling_mm_per_s": -0.18, "Vzz_1e21_V_per_m2": -2.28, "asymmetry": 0.92, "Vzz_axis": "along c", "contact_hyperfine_field_T": null}}}, "ground_state": {"method": "r²SCAN", "program": "dft", "energy_above_hull_meV_per_atom": 97, "magnetic_order": "antiferromagnetic"}, "notes_on_the_results": {"notes": ["At Ru the calculation gives a contact hyperfine field of size 40.5 T.", "By Löwdin's projections, Ru's d orbitals hold 5.97 electrons, and dxy + dx²−y² − (dxz + dyz)/2 − dz² is −0.02, with z along the axis of Vzz. These counts move charge from anions to cations, so they compare only between sites with like neighbours, and to about 0.03 electron. A positive imbalance makes Vzz more positive, but uneven p orbitals, which aren't counted, often outweigh it.", "The remaining notes are on the crystal's structure and ground state.", "The crystal's relaxation began in space group P2/m with 12 atoms in the primitive cell, and ended within 0.03 Å of the higher symmetry of space group Cmmm."]}, "run_times": {"this_property": ["r²SCAN single point with electric field gradients, 2 runs (24 atoms, spin-polarised): 33 s (250 k-points) and 67 s (588 k-points) on 16 vCPUs (AMD EPYC).", "r²SCAN single point (24 atoms, 250 k-points, spin-polarised): 46 s on 16 vCPUs (AMD EPYC).", "Together these used 39 vCPU-minutes."]}}